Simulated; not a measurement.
{"formula": "Ba3Sc2TaO9", "space_group": "P-3m1", "property": "surface energy and work function", "of": {"face": "(1 0 -1 0)", "terminations": ["BaScO, with 2 O at 0.85 Å and BaTaO at 1.67 Å beneath it as cut", "2 O, with BaScO at 0.86 Å, 2 O at 1.71 Å and BaTaO at 2.53 Å beneath it as cut"]}, "method": {"name": "r²SCAN on a slab", "program": "dft", "known_error": "In our r²SCAN tests on four faces of Fe and Ni, work functions were 0.25 to 1.0 eV too low, and Fe's mean surface energy matched measurement; other magnets' are untested."}, "notes": ["The slab was started in the crystal's magnetic order, and no other was tried at the face.", "The surface stress is rough: in our test on one face of a metal, it went from 0.8 to 1.9 N/m with the mesh and the thickness.", "The cut breaks 23.8 Ba–O (2.91 to 2.95 Å) and 9.5 Sc–O (2.08 to 2.14 Å) bonds per nm², for the two new faces together.", "The slab's two sides differ, so its energy and stress are their means, and any pair of numbers is in the order of the terminations.", "The slab is bare and stoichiometric. A learned potential (PET-OMat) chose its cut and starting positions, from which r²SCAN relaxed it, with its middle held. A reconstruction may have been missed, and no other thickness was tried.", "The values leave out spin–orbit coupling.", "The remaining notes are on the crystal's structure and ground state.", "r²SCAN can give a metal moments that are too large, or that the real one lacks, and can choose the wrong order."], "caution": "Some of these results are doubtful; see the notes after them.", "structure": {"cell": {"a": 5.843, "c": 7.201}, "sites": [["Ba", "1a", 0, 0, 0], ["Ba", "2d", "1/3", "2/3", 0.3292], ["Sc", "2d", "1/3", "2/3", 0.8308], ["Ta", "1b", 0, 0, 0.5], ["O", "3e", 0.5, 0, 0], ["O", "6i", 0.1612, 0.8388, 0.6593]], "relaxed_in": "r²SCAN", "starting_structure": "a calculated one from the Alexandria database", "slab": {"atoms": 45, "thickness_A": 15.2, "surface_cell": {"a": 5.84, "b": 7.2, "gamma": 90.0}}}, "values": {"mean_surface_energy_J_per_m2": 1.19, "work_function_eV": [2.06, 5.49], "mean_tensile_surface_stress_averaged_over_directions_N_per_m": 0.4, "outer_atoms_move_out_from_slab_middle_A": [{"Ba": -0.23, "Sc": -0.24, "O": -0.11}, {"O": 0.66}]}, "ground_state": {"method": "r²SCAN", "program": "dft", "energy_above_hull_meV_per_atom": 31, "magnetic_order": "ferromagnetic", "kind_of_order_is_decided_in_this_method": false}, "notes_on_the_results": {"notes": ["Relaxing forms new O–O bonds of 1.34 Å.", "It moves O atoms by up to 1.0 Å, so the values are of a face that has rearranged, and may no longer end as it was cut.", "Another cut of this face gives 1.16 J/m², as the mean of its two sides.", "Another cut of this face gives 1.19 J/m².", "The remaining notes are on the crystal's structure and ground state.", "The magnetic order is undecided, since the lowest states are too close to rank with confidence.", "The ground state's Fermi level lies about 0.2 eV below a gap of about 3.7 eV, with 1 hole between them for every 15 atoms. The crystal's carriers and moments are those of holes in its anions' p bands. A functional without exact exchange spreads such holes too far, and so can a hybrid on the same symmetric structure. A real crystal would probably trap them, on single anions or in bonds between two, and not be a magnetic metal."]}, "run_times": {"this_property": ["The learned potential PET-OMat, first guess at the structure, which DFT may not use (15 atoms): 9 s on 4 vCPUs (AMD EPYC).", "The learned potential PET-OMat, screening and relaxations of candidate slabs, 3 runs (at most 96 atoms): from 92 s (1 face) to 4.2 min (12 faces) on 16 vCPUs (AMD EPYC), summing to 8.0 min.", "r²SCAN relaxation in a fixed cell, 6 runs (spin-polarised, cell with vacuum): from 2.1 min (30 atoms, 49 k-points, 10 steps) to 27 min (90 atoms, 20 k-points, 11 steps) on 16 vCPUs (Intel Xeon), summing to 62 min.", "r²SCAN single point, 11 runs (spin-polarised): from 24 s (15 atoms, 900 k-points) to 16 min (90 atoms, 40 k-points, cell with vacuum) on 16 vCPUs (Intel Xeon), summing to 53 min.", "Together these used 33 vCPU-hours.", "These runs were for 6 cuts of its faces together."]}}